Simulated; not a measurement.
{"series": "dissociative adsorption, as the site changes (reaction: SnCl₄(g) → SnCl₃* + Cl*; crystal: Si; face: (001)-2×1; cover of the other sites: H; site's atoms: Ge and Ge)", "what_changes": "the site", "about": "These values are gathered from the members' own records, and the series may have further members that aren't given here. A pair of members is compared in the methods that have both. The methods disagree on it if two put it in opposite orders, each by more than any stated margin, and it's otherwise too close to tell if one is within that margin. Signs are counted likewise. A percentage is null where the mean size is within the margin. Agreement between methods doesn't show that they're right.", "quantities": [{"quantity": "the largest rise on the whole way from the reactants to the products, any desorption included, in eV", "methods_and_checks": ["Plane-wave PAW DFT on slabs in the DFT code, with no zero-point terms. A learned potential proposed the structures, r²SCAN+rVV10 converged them, and any other method is a single point on those. This sort of step missed our check against measurements. Against 3 measured activation energies of hydrides' and HCl's sticking on Si(001) and Ge(001), with zero-point terms added and the lowest of our mechanisms for each, r²SCAN+rVV10 was off by 0.33 eV on average (98% of their mean size), and too low in each. On the same structures the error was 0.26 eV (77%) in HSE06-D3(BJ), 0.21 eV (62%) in rev-vdW-DF2, 0.19 eV (57%) in RPBE. An apparent activation energy of sticking is only a rough measure of the saddle's energy from the gas. RPBE has no dispersion term, so can put a state that dispersion binds, as it does a large adsorbed molecule, far too high. The methods' agreement is therefore also counted without it."], "members": [{"member": "at neighbouring atoms of two dimers in one row (bare Ge and bare Ge)", "note": "No saddle was found.", "r²SCAN+rVV10": 0.0}, {"member": "at the two atoms of one dimer (bare Ge and bare Ge)", "note": "No saddle was found.", "r²SCAN+rVV10": 0.0}]}, {"quantity": "the reaction energy, in eV", "methods_and_checks": ["Plane-wave PAW DFT on slabs in the DFT code, with no zero-point terms. A learned potential proposed the structures, r²SCAN+rVV10 converged them, and any other method is a single point on those. This sort of step missed our check against measurements. Against 3 measured activation energies of hydrides' and HCl's sticking on Si(001) and Ge(001), with zero-point terms added and the lowest of our mechanisms for each, r²SCAN+rVV10 was off by 0.33 eV on average (98% of their mean size), and too low in each. On the same structures the error was 0.26 eV (77%) in HSE06-D3(BJ), 0.21 eV (62%) in rev-vdW-DF2, 0.19 eV (57%) in RPBE. An apparent activation energy of sticking is only a rough measure of the saddle's energy from the gas. RPBE has no dispersion term, so can put a state that dispersion binds, as it does a large adsorbed molecule, far too high. The methods' agreement is therefore also counted without it."], "members": [{"member": "at neighbouring atoms of two dimers in one row (bare Ge and bare Ge)", "r²SCAN+rVV10": -2.78, "HSE06-D3(BJ)": -3.09, "rev-vdW-DF2": -2.74, "RPBE": -1.78}, {"member": "at the two atoms of one dimer (bare Ge and bare Ge)", "r²SCAN+rVV10": -2.66, "HSE06-D3(BJ)": -2.94, "rev-vdW-DF2": -2.45, "RPBE": -1.48, "ωB97M-V": -2.82}], "agreement": {"margin": 0.03, "all methods but RPBE": {"on_each_member's_sign": {"agree": 2, "disagree": 0}, "on_each_pair's_order": {"agree": 1, "disagree": 0}}, "all methods": {"on_each_member's_sign": {"agree": 2, "disagree": 0}, "on_each_pair's_order": {"agree": 1, "disagree": 0}}, "HSE06-D3(BJ) against r²SCAN+rVV10": {"on_each_member's_sign": {"agree": 2, "disagree": 0}, "on_each_pair's_order": {"agree": 1, "disagree": 0}, "mean_difference": -0.295, "mean_absolute_difference_as_percent_of_the_mean_size": 10.8, "mean_absolute_difference_in_changes_between_members_as_percent_of_their_mean_size": 25.0}, "rev-vdW-DF2 against r²SCAN+rVV10": {"on_each_member's_sign": {"agree": 2, "disagree": 0}, "on_each_pair's_order": {"agree": 1, "disagree": 0}, "mean_difference": 0.125, "mean_absolute_difference_as_percent_of_the_mean_size": 4.6, "mean_absolute_difference_in_changes_between_members_as_percent_of_their_mean_size": 141.7}, "RPBE against r²SCAN+rVV10": {"on_each_member's_sign": {"agree": 2, "disagree": 0}, "on_each_pair's_order": {"agree": 1, "disagree": 0}, "mean_difference": 1.09, "mean_absolute_difference_as_percent_of_the_mean_size": 40.1, "mean_absolute_difference_in_changes_between_members_as_percent_of_their_mean_size": 150.0}}}]}